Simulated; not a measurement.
{"formula": "Ru2Be3", "space_group": "P4/mbm", "property": "plasma frequency and Fermi velocity", "method": {"name": "r²SCAN", "program": "The DFT code and BoltzTraP2 26.3.1", "known_error": "In our tests on 28 metals, its plasma frequencies missed the measured ones by 13% in the median and were mostly too high, most of all in the magnets Fe and FeSn, at 1.7 and 2.6 times the measured."}, "notes": ["BoltzTraP2 interpolated the bands from 1260 irreducible k-points. The sums over the Fermi surface are at 300 K, without spin–orbit coupling. The plasma frequency is Drude's, unscreened. All electrons are taken to have one mean free path λ, which isn't calculated. Correlations that make electrons heavier are left out."], "caution": "Some of these results are doubtful; see the notes after them.", "structure": {"cell": {"a": 5.67, "c": 3.089}, "sites": [["Ru", "4g", 0.1761, 0.6761, 0], ["Be", "2b", 0, 0, 0.5], ["Be", "4h", 0.3743, 0.8743, 0.5]], "relaxed_in": "r²SCAN", "starting_structure": "a calculated one from the Alexandria database"}, "values": {"plasma_frequency_eV": 1.36, "rms_fermi_velocity_1e5_m_per_s": 3.27, "resistivity_times_mean_free_path_1e-16_ohm_m2": 118, "lowest_plasma_frequency_eV": 1.09, "highest_plasma_frequency_eV": 1.48, "resistivity_times_mean_free_path_along_best_axis_1e-16_ohm_m2": 101, "resistivity_times_mean_free_path_along_worst_axis_1e-16_ohm_m2": 129}, "ground_state": {"method": "r²SCAN", "program": "dft", "energy_above_hull_meV_per_atom": 0, "magnetic_order": "none"}, "notes_on_the_results": {"notes": ["The plasma frequency is 1.48 eV in the ab plane and 1.09 along c, with a root mean square of 1.36. On their own k-mesh, these sums have 0.066 states per eV and atom at the Fermi level.", "The resistivity times λ is 129 × 10⁻¹⁶ Ω m² in the ab plane and 101 along c, with a harmonic mean of 118.", "In this method it has few carriers, whose number rests on a slight overlap of the bands, so these figures are only rough."]}, "run_times": {"this_property": ["r²SCAN single point with band energies (10 atoms, 448 k-points, bands at 90 k-points): 15 s on 4 vCPUs (Intel Xeon).", "r²SCAN single point with band energies, 6 runs (10 atoms, 448 k-points): from 5 s (bands at 200 k-points) to 20 s (bands at 1,260 k-points) on 16 vCPUs (Intel Xeon), summing to 55 s.", "BoltzTraP2, band interpolation and Boltzmann transport, 4 runs (10 atoms, 5 bands): from 8 s (90 irreducible k-points) to 15 s (1,260 irreducible k-points) on 4 vCPUs (Intel Xeon), summing to 42 s.", "Together these used 18 vCPU-minutes."]}}